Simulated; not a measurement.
{"formula": "YCuTe2", "space_group": "P3m1", "property": "second-order optical susceptibility", "method": {"name": "r²SCAN perturbation theory to third order, for the electrons at low frequency with the ions held, on the structure from r²SCAN+rVV10", "program": "The DFT code, with our own scripts for the figures over directions", "known_error": "In our tests on CdTe, ZnGeP₂, GaAs and ZnO, whose gaps in r²SCAN are under 1.5 eV, the largest entries were 1.2, 1.2, 1.35 and 3.2 times those measured with infrared light (ZnO's by Zu et al., arXiv:2304.14532), and a smaller entry was far rougher."}, "notes": ["The response has local fields but no excitons, and keeps r²SCAN's own gap, which is about 0.8 eV on its k-mesh, though a mesh can miss the band edges.", "d is half of χ⁽²⁾, in Voigt's notation with x along a and z along c. Symmetry, and Kleinman's at low frequency, gives the entries that aren't listed, and all change sign in the inverted crystal.", "A powder's d is Kurtz and Perry's root mean square over orientations, which ignores phase matching. The largest d is a size, without its sign.", "Copper's filled 3d levels lie too high in r²SCAN, which often makes the gap far too narrow, so the electrons' response may be several times too large.", "The values leave out spin–orbit coupling.", "The remaining notes are on the crystal's structure and ground state.", "r²SCAN+rVV10 puts Cu's and Ag's filled d levels too high, so such a compound's gap is typically 0.6 to 1.1 eV too narrow, and can close.", "With spin–orbit coupling a gap in r²SCAN+rVV10 is usually too narrow, so it needn't be nearer the real one than the gap without."], "caution": "The crystal's structure or ground state is in some doubt; see the notes after the results.", "structure": {"cell": {"a": 4.323, "c": 6.856}, "sites": [["Y", "1a", 0, 0, 0], ["Cu", "1b", "1/3", "2/3", 0.3732], ["Te", "1b", "1/3", "2/3", 0.7523], ["Te", "1c", "2/3", "1/3", 0.2771]], "relaxed_in": "r²SCAN+rVV10", "starting_structure": "a calculated one from the Open Quantum Materials Database"}, "values": {"powder_d_pm_per_V": 49.3, "largest_d_with_pump_and_harmonic_polarised_alike_pm_per_V": 61.5, "light_polarised_for_that_d": "at θ = 66° from z and φ = 30° from x", "d_pm_per_V": {"d33": -57.8, "d22": 50.9, "d31": -18.4}, "refractive_indices_for_light_polarised": {"across c": 3.294, "along c": 3.266}, "miller_ratio_pm_per_V": 0.053}, "ground_state": {"method": "r²SCAN+rVV10", "program": "dft", "energy_above_hull_meV_per_atom": 29, "magnetic_order": "none"}, "notes_on_the_results": {"notes": ["Miller's ratio is the powder's d over the cube of the mean linear susceptibility. The run bounds its own numerical error at 0.05 pm/V in an entry of d.", "The remaining notes are on the crystal's structure and ground state.", "Another structure of this formula, one from the Materials Project in space group P2/m, lies 7 meV per atom below the crystal."]}, "run_times": {"this_property": ["r²SCAN DFPT Raman tensors and χ⁽²⁾ with their ground state (4 atoms, 144 k-points, 1,152-point k-mesh for the density and further k-points of its own for the field's response): 90 s on 16 vCPUs (AMD EPYC)."]}}